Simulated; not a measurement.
{"formula": "Sc2Se2S", "space_group": "C2/m", "property": "effective masses", "method": {"name": "r²SCAN without spin–orbit coupling or phonons, as the bare bands' conductivity masses, averaged over each edge's carriers at 300 K", "program": "The DFT code and BoltzTraP2 26.3.1", "known_error": "In our tests against HSE06 with spin–orbit coupling, r²SCAN's mean masses were 8% off for the electrons of 12 semiconductors and 13% off for the holes of nine, which were mostly too light."}, "notes": ["A carrier's mass is the harmonic mean over directions.", "The distance to the next band is the least at one k-point, among the states within 0.1 eV of the edge.", "Coordinates of k are in the reciprocal axes of the conventional cell.", "The remaining notes are on the crystal's structure and ground state.", "The gap in r²SCAN is typically 20 to 30% too narrow, by our tests."], "structure": {"cell": {"a": 12.146, "b": 5.434, "c": 7.76, "beta": 112.04}, "sites": [["Sc", "4i", 0.0078, 0, 0.279], ["Sc", "4i", 0.3284, 0, 0.9026], ["Se", "4i", 0.1663, 0, 0.0789], ["Se", "4i", 0.4914, 0, 0.756], ["S", "4i", 0.154, 0, 0.602]], "relaxed_in": "r²SCAN", "starting_structure": "a calculated one from the Alexandria database"}, "values": {"electron_mass_mₑ": 1.0, "electron_masses_by_direction_mₑ": {"at 18° from a": 0.6, "along b": 1.1, "at 18° from the normal to the ab plane": 2.1}, "electron_density_of_states_mass_mₑ": 1.3, "effective_density_of_conduction_states_at_300_K_per_cm3": 3.9e+19, "conduction_bottom_at": "zone-boundary point k = (1, 0, 0)", "distance_to_the_next_conduction_band_eV": 0.1, "hole_mass_mₑ": 0.54, "hole_masses_by_direction_mₑ": {"at 6° from the normal to the bc plane": 0.32, "along b": 0.68, "at 6° from c": 1.1}, "hole_density_of_states_mass_mₑ": 0.57, "effective_density_of_valence_states_at_300_K_per_cm3": 1.1e+19, "valence_top_at": "Γ", "distance_to_the_next_valence_band_eV": 0.09}, "ground_state": {"method": "r²SCAN", "program": "dft", "energy_above_hull_meV_per_atom": 68, "magnetic_order": "none"}, "notes_on_the_results": {"notes": ["The remaining notes are on the crystal's structure and ground state.", "Another structure of this formula, one from Alexandria in space group Immm, lies 33 meV per atom below the crystal."]}, "run_times": {"this_property": ["r²SCAN single point with band energies, 2 runs (10 atoms, 36 k-points): 8 s (bands at 5 k-points) and 13 s (bands at 72 k-points) on 4 vCPUs (AMD EPYC).", "r²SCAN single point with band energies, 4 runs (10 atoms, 36 k-points): from 12 s (bands at 256 k-points) to 16 s (bands at 295 k-points) on 16 vCPUs (AMD EPYC), summing to 58 s.", "BoltzTraP2, band interpolation and Boltzmann transport (10 atoms, 5 bands, 592 irreducible k-points): 43 s on 4 vCPUs (Intel Xeon).", "Together these used 20 vCPU-minutes."]}}